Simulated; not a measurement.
{"formula": "K3AuSe2", "space_group": "R-3c", "property": "Seebeck coefficient against doping and temperature", "of": {"carriers": "holes"}, "method": {"name": "Boltzmann equation at a constant relaxation time, on HSE06's bands with spin–orbit coupling, as our own script fitted them to its levels and r²SCAN's", "program": "The DFT code and BoltzTraP2 26.3.1", "known_error": "In our only tests with gaps over 1 eV in r²SCAN, on three oxides and TiCoSb, whose gaps reach 2.2 eV, it fell short of all 14 measured coefficients, typically by a third."}, "notes": ["BoltzTraP2 interpolated the bands from 129 k-points that symmetry leaves distinct, and misses further points near the edges by about 2 meV.", "Each mass is that of one parabolic band with as many holes and the same conductivity or Seebeck coefficient.", "The values without an axis are for grains of all orientations side by side.", "While one sign of carrier conducts, the coefficient depends on how the relaxation time changes with energy, and not on its length. The second set of values has scattering in proportion to the density of states, which in doped crystals missed measurements by more, nearly always falling short, and sometimes had the wrong sign.", "Doping only moves the Fermi level in the static crystal's bands, which is crude at 10²¹ per cm³. Phonon drag and polarons are left out, and whether the crystal can be so doped or so heated isn't calculated.", "The remaining notes are on the crystal's structure and ground state.", "The gap in r²SCAN+rVV10 is typically 20 to 30% too narrow, by our tests.", "With spin–orbit coupling a gap in r²SCAN+rVV10 is usually too narrow, so it needn't be nearer the real one than the gap without."], "caution": "Some of these results are doubtful; see the notes after them.", "values": {"net_doping_per_cm3": [1e+18, 1e+19, 1e+20, 1e+21], "seebeck_coefficient_microvolt_per_K": {"300 K": [721, 523, 324, 124], "600 K": [770, 571, 373, 173], "900 K": [797, 598, 400, 200]}, "seebeck_coefficient_with_scattering_by_density_of_states_microvolt_per_K": {"300 K": [702, 504, 306, 110], "600 K": [776, 578, 380, 188], "900 K": [817, 618, 420, 225]}, "seebeck_coefficient_by_axis_microvolt_per_K": {"a": {"300 K": [723, 524, 326, 127], "600 K": [783, 585, 387, 190], "900 K": [814, 616, 418, 219]}, "c": {"300 K": [721, 522, 324, 123], "600 K": [765, 567, 368, 167], "900 K": [790, 592, 393, 192]}}, "conductivity_over_relaxation_time_1e18_per_ohm_m_s": {"300 K": [0.0063, 0.063, 0.62, 5.1], "600 K": [0.0038, 0.038, 0.38, 3.3], "900 K": [0.0028, 0.028, 0.28, 2.5]}, "conductivity_over_relaxation_time_by_axis_1e18_per_ohm_m_s": {"a": {"300 K": [0.0022, 0.022, 0.22, 1.8], "600 K": [0.0014, 0.014, 0.14, 1.3], "900 K": [0.0011, 0.011, 0.11, 1.1]}, "c": {"300 K": [0.014, 0.14, 1.4, 12], "600 K": [0.0086, 0.086, 0.85, 7.4], "900 K": [0.0062, 0.062, 0.61, 5.5]}}, "fermi_level_below_the_valence_band_top_eV": {"300 K": [-0.17, -0.11, -0.05, 0.02], "600 K": [-0.39, -0.27, -0.15, -0.02], "900 K": [-0.62, -0.44, -0.26, -0.07]}, "conductivity_mass_in_electron_masses": {"300 K": [4.5, 4.5, 4.6, 5.5], "600 K": [7.4, 7.4, 7.5, 8.5], "900 K": [10, 10, 10, 11]}, "seebeck_mass_in_electron_masses": {"300 K": [5.8, 5.8, 5.7, 4.7], "600 K": [4.2, 4.2, 4.2, 3.8], "900 K": [3.5, 3.5, 3.5, 3.2]}, "highest_power_factor_over_relaxation_time_1e10_W_per_m_K2_s": {"300 K": 9.7, "600 K": 10, "900 K": 10}, "doping_at_that_power_factor_per_cm3": {"300 K": 4e+20, "600 K": 8e+20, "900 K": 1e+21}, "seebeck_coefficient_at_that_power_factor_microvolt_per_K": {"300 K": 194, "600 K": 196, "900 K": 200}, "gap_of_these_bands_eV": 3.02}, "structure": {"cell": {"a": 8.836, "c": 18.083}, "sites": [["K", "18e", 0.2908, 0, 0.25], ["Au", "6b", 0, 0, 0], ["Se", "12c", 0, 0, 0.1344]], "relaxed_in": "r²SCAN+rVV10", "starting_structure": "a measured one from the Crystallography Open Database"}, "ground_state": {"method": "r²SCAN+rVV10", "program": "dft", "energy_above_hull_meV_per_atom": 0, "magnetic_order": "none"}, "notes_on_the_results": {"notes": ["The bands are r²SCAN's, corrected by a fit to HSE06's own levels at 34 k-points. Near the edges the fit misses a point that is left out of it by about 1 meV, on average.", "The bands have a gap of 3.02 eV, against a gap of 2.47 eV in r²SCAN with spin–orbit coupling.", "Within 0.3 eV of their top, the valence bands have maxima at the zone-boundary point k = (0, 0.5, 1) (one valley). Here k is in the reciprocal axes of the conventional cell. Valleys with a barrier of under 15 meV between them count as one.", "The highest power factor is sought among the dopings of 10¹⁷ to 10²¹ per cm³ that give the coefficient the carriers' own sign, and leave the Fermi level within 0.5 eV of the gap. At 900 K it is still rising at one of those limits."]}, "run_times": {"this_property": ["r²SCAN single point, 2 runs (12 atoms): 9 s (3×3×3 k-mesh) and 13 s (98 k-points) on 4 vCPUs (AMD EPYC).", "r²SCAN single point with band energies, 2 runs (12 atoms, 3×3×3 k-mesh): 13 s (bands at 19 k-points) and 18 s (bands at 43 k-points) on 4 vCPUs (AMD EPYC).", "r²SCAN+SOC single point with band energies, 7 runs (12 atoms, 3×3×3 k-mesh): from 7 s (bands at 8 k-points) to 39 s (bands at 43 k-points) on 16 vCPUs, summing to 2.7 min.", "Gaussian-process model of a hybrid's correction to the bands, 3 runs: 1 to 2 s each on 4 vCPUs (AMD EPYC), summing to 5 s.", "HSE06+SOC single point with band energies, 4 runs (12 atoms, 16 k-points, light settings): from 73 s (bands at 9 k-points) to 2.9 min (bands at 6 k-points) on 32 vCPUs, summing to 8.7 min.", "BoltzTraP2, band interpolation and Boltzmann transport (12 atoms, 11 bands, 129 irreducible k-points): 5 s on 4 vCPUs (AMD EPYC).", "BoltzTraP2, band interpolation and search for valleys (12 atoms, 11 bands, 129 irreducible k-points): 2 s on 4 vCPUs (AMD EPYC).", "Together these used 5.5 vCPU-hours."]}}